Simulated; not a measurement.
{"formula": "Lu2Cu2O2SeS", "space_group": "P4mm", "property": "spin–orbit splittings at the band edges", "method": {"name": "r²SCAN with spin–orbit coupling", "program": "dft", "known_error": "In our tests on 11 semiconductors with no atom heavier than tellurium, r²SCAN's split-off energies were typically 5% under the measured ones (in Carrier and Wei, arXiv:cond-mat/0403409), while its gaps are usually too narrow, and its spin splittings have had only one test against measurement (Sakano et al., arXiv:1205.3005)."}, "notes": ["The bands, and so the gap, were made self-consistent with spin–orbit coupling, with no atom moved.", "r²SCAN puts lutetium's filled 4f level too high, so it may form the valence top here or mix into it, where a real crystal's doesn't.", "The remaining notes are on the crystal's structure and ground state.", "r²SCAN puts Cu's and Ag's filled d levels too high, so such a compound's gap is typically 0.6 to 1.1 eV too narrow, and can close."], "structure": {"cell": {"a": 3.775, "c": 8.515}, "sites": [["Lu", "1a", 0, 0, 0], ["Lu", "1b", 0.5, 0.5, 0.2583], ["Cu", "2c", 0.5, 0, 0.6529], ["O", "2c", 0.5, 0, 0.129], ["Se", "1a", 0, 0, 0.4531], ["S", "1b", 0.5, 0.5, 0.8181]], "relaxed_in": "r²SCAN", "starting_structure": "a calculated one from the Open Quantum Materials Database"}, "values": {"r²SCAN_gap_without_the_coupling_eV": 1.66, "r²SCAN_gap_with_the_coupling_eV": 1.6, "valence_top_at": "Γ", "conduction_bottom_at": "Γ", "valence_spin_splitting_meV": 0, "valence_spin_splitting_coefficient_α_eV_Å": "under 0.05", "conduction_spin_splitting_meV": 0, "conduction_spin_splitting_coefficient_α_eV_Å": "under 0.05"}, "ground_state": {"method": "r²SCAN", "program": "dft", "energy_above_hull_meV_per_atom": 69, "magnetic_order": "none"}, "notes_on_the_results": {"notes": ["Without the coupling, neither edge is a threefold level that lies clear of the other bands, so no split-off energy is given.", "Spins at the valence edge: the band's two branches lie within 1 meV of each other. Near Γ they have no splitting that is linear in k, or one with a coefficient under 0.05 eV Å. The fit gives about 0.011, which is too small to be resolved here.", "Spins at the conduction edge: the band's two branches lie within 1 meV of each other. Near Γ they have no splitting that is linear in k, or one with a coefficient under 0.05 eV Å. The fit gives about 0.021, which is too small to be resolved here."]}, "run_times": {"this_property": ["r²SCAN+SOC single point with band energies (8 atoms, 72 k-points, with a search for the band edges over many further k-points): 39 s on 16 vCPUs (Intel Xeon)."]}}